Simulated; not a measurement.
{"formula": "LaMg2AuSn", "space_group": "I4mm", "property": "phonon-limited electrical resistivity", "method": {"name": "Harmonic phonons and their coupling to the electrons by linear response in PBEsol, with spin–orbit coupling, and then the Boltzmann equation, whose result our own script scales to the converged plasma energy", "program": "dft", "known_error": "In our tests on 16 heavy metals it gave 0.6 to 1.3 times the measured resistivities, and typically 0.85 times."}, "notes": ["The mesh of phonons stands for a supercell 11 Å wide. The electrons' smearing of 0.4 eV, with which the phonons were calculated, can hide a weak charge-density wave. For the sums over the Fermi surface, the phonons and their coupling were interpolated onto a much denser mesh.", "The resistivity that is given without an axis is the inverse of the conductivity's mean over directions, the mean free path is a mean too, and the plasma energy a root mean square.", "In our tests on 19 superconductors, which were without spin–orbit coupling, λ in PBEsol missed the value inferred from experiment by a factor of 1.4 on average.", "It's in PBEsol since we don't run r²SCAN's linear response with spin–orbit coupling."], "caution": "Some of these results are doubtful; see the notes after them.", "structure": {"cell": {"a": 4.488, "c": 12.33}, "sites": [["La", "2a", 0, 0, 0], ["Mg", "4b", 0, 0.5, 0.2502], ["Au", "2a", 0, 0, 0.373], ["Sn", "2a", 0, 0, 0.5947]], "relaxed_in": "r²SCAN", "starting_structure": "a calculated one from the Open Quantum Materials Database"}, "values": {"resistivity_300K_microohm_cm": 34, "resistivity_by_axis_300K_microohm_cm": {"a": 26, "c": 79}, "resistivity_rise_300K_percent_per_K": 0.35, "resistivity_77K_microohm_cm": 6.9, "resistivity_of_8nm_wire_along_best_of_three_axes_300K_microohm_cm": 39, "current_weighted_mean_free_path_300K_nm": 7.7, "drude_lifetime_300K_fs": 14, "electronic_thermal_conductivity_by_wiedemann_franz_300K_W_per_m_K": 22, "plasma_energy_eV": 3.2, "plasma_energy_by_axis_eV": {"a": 3.5, "c": 2.2}, "root_mean_square_fermi_speed_1e6_m_per_s": 0.47, "states_of_both_spins_at_fermi_level_per_eV_per_atom": 0.43, "electron_phonon_coupling_lambda": 0.32, "transport_electron_phonon_coupling": 0.29, "phonon_energy_below_which_half_of_the_transport_coupling_lies_meV": 8.2, "phonon_energy_below_which_half_of_the_resistivity_at_77K_lies_meV": 7.6}, "ground_state": {"method": "r²SCAN", "program": "dft", "energy_above_hull_meV_per_atom": 0, "magnetic_order": "none"}, "notes_on_the_results": {"notes": ["The values aren't for the structure given, but for the one to which it relaxes again in PBEsol without spin–orbit coupling, where its volume is 2.4% smaller.", "In μΩ cm, the resistivity is 1207 times the transport coupling, λ_tr, over the square of the plasma energy in eV, times 0.98 for how fully 300 K excites the phonons, and times 1.00 for the rest: the current favours the states that scatter least, and the bands change within kT of the Fermi level. The rise with temperature and the value at 77 K are by Ziman's formula, which at 77 K lay 10 to 80% above the full Boltzmann equation in our tests.", "The wire is a square one along a, the best of three directions at right angles, whose walls scatter every electron diffusely. Wires in other directions may differ: in our two tests on cubic metals, they gave up to 7% more in NiAl, and about twice as much in ReO₃.", "The mean free path isn't scaled to the converged plasma energy, and its convergence with the mesh for the Fermi surface wasn't checked. With an eighth of the points on the mesh for the Fermi surface, the resistivity comes out within 1%, and the wire's differs by under 1%. The full mesh's density of states is within 3% of the converged one. The phonons' own mesh wasn't refined. The phonons were calculated directly at none of the wavevectors that would double the primitive cell, so an instability there could be missed."]}, "run_times": {"this_property": ["PBEsol single point, 2 runs (5 atoms): 8 s (75 k-points) and 21 s (800 k-points) on 4 vCPUs (Intel Xeon).", "PBEsol relaxation (5 atoms, 288 k-points, 6 steps): 22 s on 4 vCPUs (Intel Xeon).", "PBEsol+SOC DFPT electron–phonon coupling with its ground state, Boltzmann resistivity and Eliashberg equations (5 atoms, 243 k-points, 9-point q-mesh, 4,608-point fine k- and q-mesh): 33 min on 60 vCPUs (Intel Xeon).", "Together these used 33 vCPU-hours."]}}